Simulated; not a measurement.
{"formula": "CeMg2P2", "space_group": "P-3m1", "property": "plasma frequency and Fermi velocity", "method": {"name": "r²SCAN", "program": "The DFT code and BoltzTraP2 26.3.1", "known_error": "In our tests on 28 metals, its plasma frequencies missed the measured ones by 13% in the median and were mostly too high, most of all in the magnets Fe and FeSn, at 1.7 and 2.6 times the measured."}, "notes": ["BoltzTraP2 interpolated the bands from 697 irreducible k-points. The sums over the Fermi surface are at 300 K, without spin–orbit coupling, averaged over magnetic domains. The plasma frequency is Drude's, unscreened. All electrons are taken to have one mean free path λ, which isn't calculated. Correlations that make electrons heavier are left out.", "These are the figures of the magnetic order that is given, and can change much with that order.", "Where Ce's 4f states lie at the Fermi level, their correlation can make the real velocity and plasma frequency far lower.", "The remaining notes are on the crystal's structure and ground state.", "r²SCAN leaves the 4f electron of trivalent Ce at the Fermi level, which can make an insulator a metal. A partly filled 4f shell has several states in r²SCAN, and a calculation can end in one that is up to 0.1 eV per atom above the lowest.", "r²SCAN can give a metal moments that are too large, or that the real one lacks, and can choose the wrong order."], "caution": "The crystal's structure or ground state is in some doubt; see the notes after the results.", "structure": {"cell": {"a": 4.239, "c": 7.03}, "sites": [["Ce", "1a", 0, 0, 0], ["Mg", "2d", "1/3", "2/3", 0.3651], ["P", "2d", "1/3", "2/3", 0.7412]], "relaxed_in": "r²SCAN", "starting_structure": "a calculated one from the Alexandria database"}, "values": {"plasma_frequency_eV": 2.54, "rms_fermi_velocity_1e5_m_per_s": 3.7, "resistivity_times_mean_free_path_1e-16_ohm_m2": 30.1, "lowest_plasma_frequency_eV": 0.62, "highest_plasma_frequency_eV": 3.08, "resistivity_times_mean_free_path_along_best_axis_1e-16_ohm_m2": 20.7, "resistivity_times_mean_free_path_along_worst_axis_1e-16_ohm_m2": 331}, "ground_state": {"method": "r²SCAN", "program": "dft", "energy_above_hull_meV_per_atom": 4, "magnetic_order": "antiferromagnetic", "kind_of_order_is_decided_in_this_method": false}, "notes_on_the_results": {"notes": ["The plasma frequency is 3.08 eV in the ab plane and 0.62 along c, with a root mean square of 2.54. On their own k-mesh, these sums have 0.39 states per eV and atom at the Fermi level.", "The resistivity times λ is 20.7 × 10⁻¹⁶ Ω m² in the ab plane and 331 along c, with a harmonic mean of 30.1.", "The remaining notes are on the crystal's structure and ground state.", "The magnetic order is undecided, since the states that were compared may fill their orbitals differently."]}, "run_times": {"this_property": ["r²SCAN single point with band energies, 5 runs (10 atoms, 400 k-points, spin-polarised): from 76 s (bands at 104 k-points) to 2.1 min (bands at 320 k-points) on 16 vCPUs (Intel Xeon), summing to 7.9 min.", "BoltzTraP2, band interpolation and Boltzmann transport, 3 runs (10 atoms, 10 bands): from 4 s (104 irreducible k-points) to 8 s (697 irreducible k-points) on 4 vCPUs (AMD EPYC), summing to 17 s.", "Together these used 2.1 vCPU-hours."]}}